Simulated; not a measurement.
{"material": "amorphous Si₅₂Ge₃₄Al₁₄ oxide", "nominal_atomic_percent": {"Al": 4.78, "Ge": 11.6, "O": 65.87, "Si": 17.75}, "how_its_cells_were_made": "The learned potential PET-MAD-S 1.6 cooled 6 melts of about 100 atoms (starting temperature 3900 to 4400 K) at 86 to 96 K/ps, with its pressure corrected to DFT's, to 45% of their starting temperature, and then to 300 K in a few ps. VASP, in r²SCAN+rVV10 without spin, then relaxed each glass's atoms and volume at 0 K. Springs kept the hot anions from pairing. So fast a quench leaves more disorder than a real glass has, and the composition may really crystallise or unmix.", "cell": "Number 3 of 6. One cell's values scatter about the glass's.", "atoms_in_the_cell": {"Al": 4, "Ge": 12, "O": 66, "Si": 18}, "structure": {"method": "A learned potential's quench, last relaxed in r²SCAN+rVV10 by our DFT code.", "cubic_cell_side_angstrom": 11.463, "positions_angstrom": {"Al": [[3.55, 4.19, 9.26], [1.66, 9.86, 7.94], [10.29, 8.12, 1.14], [0.68, 1.39, 0.98]], "Ge": [[8.0, 0.13, 8.6], [2.34, 9.25, 5.44], [10.14, 2.93, 3.27], [7.49, 9.49, 1.56], [6.12, 4.8, 8.8], [6.02, 7.3, 6.04], [10.13, 9.34, 7.19], [1.58, 6.42, 6.02], [8.85, 6.32, 6.47], [4.33, 4.48, 1.96], [3.84, 7.42, 8.11], [6.91, 10.17, 4.64]], "O": [[4.22, 1.43, 6.14], [4.16, 4.06, 6.15], [4.58, 5.61, 8.59], [9.13, 7.95, 7.02], [5.38, 7.96, 7.52], [0.21, 9.17, 1.5], [9.37, 5.13, 7.63], [6.16, 1.63, 4.28], [2.36, 5.42, 4.83], [0.05, 5.95, 6.63], [2.6, 4.72, 10.52], [10.65, 7.14, 11.2], [4.54, 4.32, 3.66], [8.58, 1.84, 8.65], [11.44, 3.47, 7.44], [4.95, 3.06, 1.15], [7.3, 10.81, 9.96], [7.35, 5.6, 9.66], [0.32, 11.45, 0.01], [9.56, 4.7, 10.79], [0.16, 9.05, 8.02], [9.41, 6.02, 4.88], [8.93, 9.16, 0.73], [5.28, 5.84, 1.47], [2.47, 10.62, 9.2], [7.43, 6.09, 3.17], [0.84, 0.23, 4.15], [11.08, 2.1, 2.12], [7.11, 6.06, 6.59], [11.05, 3.26, 4.76], [7.75, 6.11, 0.65], [8.05, 2.48, 6.01], [9.51, 4.47, 2.75], [4.74, 10.39, 10.5], [1.29, 7.92, 5.16], [2.54, 6.41, 7.49], [3.02, 8.94, 7.04], [1.9, 2.6, 5.89], [5.84, 1.34, 10.86], [9.83, 7.11, 2.5], [6.47, 10.78, 0.96], [6.92, 8.52, 5.22], [1.73, 2.56, 0.32], [3.53, 0.91, 3.7], [4.68, 6.56, 5.19], [3.48, 8.19, 9.63], [7.3, 3.55, 11.4], [6.67, 0.79, 7.59], [11.17, 1.15, 6.33], [9.24, 10.55, 8.06], [7.91, 11.43, 5.33], [3.18, 2.91, 8.2], [5.17, 3.73, 10.02], [1.52, 10.67, 6.31], [2.41, 9.59, 0.11], [10.55, 10.11, 5.62], [2.65, 4.66, 1.68], [1.84, 11.44, 1.87], [6.39, 8.12, 1.73], [0.4, 4.89, 0.41], [8.76, 1.88, 3.58], [2.77, 9.89, 3.9], [0.02, 5.43, 9.28], [5.25, 10.73, 4.86], [6.54, 3.54, 7.73], [7.78, 10.09, 3.16]], "Si": [[2.28, 11.39, 3.42], [5.84, 2.87, 11.28], [3.35, 2.72, 6.62], [9.09, 5.95, 3.29], [3.3, 9.72, 10.24], [10.91, 5.63, 10.81], [1.09, 10.26, 0.78], [0.16, 11.3, 5.55], [7.73, 1.49, 4.75], [8.02, 4.97, 11.03], [10.98, 4.97, 7.83], [7.47, 2.25, 7.5], [1.83, 4.17, 0.35], [4.81, 0.85, 4.75], [0.29, 2.67, 6.08], [3.96, 5.1, 4.94], [6.06, 11.19, 10.93], [6.7, 6.55, 1.79]]}}, "density": {"method": "The volume that VASP's r²SCAN+rVV10 gave after the learned potential's quench.", "known_error": "It was 4% from the measured density (root mean square) in 45 oxide glasses and dense films.", "g_per_cm3": 2.8}, "thermal_conductivity": {"method": "Calculated by the harmonic theory of Allen and Feldman, in r²SCAN+rVV10 without spin, by our plane-wave PAW DFT code. That relaxed the cell's atoms again at its volume, to 0.003 eV/Å, and found its force constants by perturbation theory, at 500 eV and Γ. They were interpolated to 4×4×4 wavevectors, with the long-ranged forces of the Born charges. A mode's diffusivity sums its couplings to the others by the heat flux, and we gave that sum's delta function a Gaussian's standard deviation of 1.4 meV, which is four spacings of the lower half of the modes. The modes have Bose–Einstein statistics, and the structure is frozen at every temperature. Anharmonicity, the long free paths of sound waves, any electrons' heat and a film's interfaces are left out.", "known_error": "It usually reads low, and it failed its check on films. For about 55 bulk oxide glasses at room temperature, it gave a median 0.8 of the measured value, and 0.65 to 1.1 for eight in ten. About a quarter of those were measured as diffusivities, which we multiplied by our own heat capacities. For 19 oxide and nitride films the median was 0.8 too, but that range was 0.5 to 1.6, and it predicted the changes between one laboratory's films no better than assuming none. In–Zn and In–Ga–Zn oxides read 0.45 to 0.75, and no oxide of Hf or Zr could be checked. Other temperatures are nearly unchecked, and the cold values can be much lower still, as Si₃N₄'s was at 100 K.", "at_300_k_w_per_m_k": 0.74, "along_x_y_and_z_at_300_k_w_per_m_k": [0.796, 0.765, 0.658], "by_temperature_w_per_m_k": {"100 K": 0.432, "150 K": 0.561, "200 K": 0.642, "250 K": 0.698, "300 K": 0.74, "400 K": 0.797, "500 K": 0.833, "600 K": 0.857}}, "dielectric_response": {"method": "Perturbation theory in r²SCAN+rVV10 by our DFT code, on a shifted 2×2×2 mesh, with the ions' part from the harmonic modes at Γ. One soft mode can dominate that part in a cell.", "known_error": "These weren't themselves checked against measurements. In 356 oxide cells both constants were a median 2% above those of a method in VASP, whose static constant erred by about 25% against measured oxides. That one was 1.6 to 1.8 times too high for five of nine films with much La or Zr, and only 0.4 to 0.6 of the four highest measured constants, those of Nb₂O₅, SrTa₂O₆, LaLuO₃ and a bismuth borate.", "electronic_dielectric_constant": 2.35, "static_dielectric_constant": 4.86, "mean_born_charges_e": {"Al": 2.64, "Ge": 3.24, "O": -1.62, "Si": 3.21}}, "run_times": ["r²SCAN+rVV10 relaxation, perturbation theory with a field and Allen–Feldman sums in our DFT code (100 atoms): 592 s on 16 vCPUs (AMD EPYC)."]}